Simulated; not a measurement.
{"formula": "IrF3", "space_group": "Fd-3m", "property": "spin–orbit splittings at the band edges", "method": {"name": "r²SCAN with spin–orbit coupling", "program": "dft", "known_error": "In our tests on 11 semiconductors with no atom heavier than tellurium, r²SCAN's split-off energies were typically 5% under the measured ones (in Carrier and Wei, arXiv:cond-mat/0403409), while its gaps are usually too narrow, and its spin splittings have had only one test against measurement (Sakano et al., arXiv:1205.3005)."}, "notes": ["The bands, and so the gap, were made self-consistent with spin–orbit coupling, with no atom moved.", "The crystal has an inversion, which with time reversal keeps every level twofold, so no band's spins are split.", "The remaining notes are on the crystal's structure and ground state.", "In our tests on compounds of Rh, Ir, Pd, Pt or Au with oxygen or a halogen, the gap in r²SCAN was typically 30 to 50% narrower than HSE06's, which may itself be too wide.", "With spin–orbit coupling a gap in r²SCAN is usually too narrow, so it needn't be nearer the real one than the gap without."], "values": {"r²SCAN_gap_without_the_coupling_eV": 1.89, "r²SCAN_gap_with_the_coupling_eV": 1.57, "valence_top_at": "Γ", "conduction_bottom_at": "Γ", "valence_spin_splitting_meV": 0, "valence_spin_splitting_coefficient_α_eV_Å": 0, "conduction_spin_splitting_meV": 0, "conduction_spin_splitting_coefficient_α_eV_Å": 0}, "structure": {"origin_choice": 2, "cell": {"a": 10.303}, "sites": [["Ir", "16c", 0, 0, 0], ["F", "48f", 0.3316, 0.125, 0.125]], "relaxed_in": "r²SCAN", "starting_structure": "a calculated one from the Open Quantum Materials Database"}, "ground_state": {"method": "r²SCAN", "program": "dft", "energy_above_hull_meV_per_atom": 26, "magnetic_order": "none"}, "notes_on_the_results": {"notes": ["Without the coupling, neither edge is a threefold level that lies clear of the other bands, so no split-off energy is given.", "The remaining notes are on the crystal's structure and ground state.", "The crystal lies 26 meV per atom above another structure of this formula, a measured one (COD 2310601) in space group R-3c."]}, "run_times": {"this_property": ["r²SCAN+SOC single point with band energies (16 atoms, 4×4×4 k-mesh, with a search for the band edges over many further k-points): 8 s on 16 vCPUs (AMD EPYC)."]}}